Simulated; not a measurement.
{"formula": "NaFe2(HPO4)(PO4)", "space_group": "P-1", "property": "electric field gradients and quadrupole couplings", "method": {"name": "r²SCAN+U (U = 2.5 eV on Fe)", "program": "dft", "known_error": "In our tests on 74 crystals, none a known magnet or with a U, 83 quadrupole couplings lay typically 10% from the measured ones, but small ones can be far off, and in four salts with nearly degenerate d orbitals Fe's Mössbauer splittings were mostly 1.6 to 3 times too large."}, "notes": ["The gradients are for atoms at rest. Vzz is the tensor's principal value of largest size. A coupling is the size of eQVzz/h, for the isotope's tabulated quadrupole moment Q (Stone, IAEA, INDC(NDS)-0833, 2021). A site's number counts its element's sites in the structure's order.", "The gradients are those of the magnetic state, whose order, uneven filling of the orbitals or slight distortion can give a site a gradient or an asymmetry that the structure's symmetry forbids. Where it makes a site's atoms differ, the largest is given. An NQR line leaves out the hyperfine field of that order, which would split it.", "Our tests had no ²H. Where water or a CH₃, NH₃ or NH₄ group turns, a measured coupling is an average, and can be far smaller.", "The remaining notes are on the crystal's structure and ground state.", "In our tests on oxides, the gap in r²SCAN with a U missed measured ones by 0.5 eV on average, and was about as often too wide as too narrow.", "r²SCAN+U can choose the wrong magnetic order, or give one to a crystal that really has none."], "caution": "Some of these results are doubtful; see the notes after them.", "structure": {"cell": {"a": 5.192, "b": 8.502, "c": 8.865, "alpha": 94.52, "beta": 100.7, "gamma": 105.29}, "sites": [["Na", "2i", 0.0744, 0.313, 0.3132], ["Fe", "2i", 0.1839, 0.8804, 0.0931], ["Fe", "2i", 0.2779, 0.3961, 0.7271], ["H", "2i", 0.4257, 0.9383, 0.624], ["P", "2i", 0.3518, 0.7473, 0.4264], ["P", "2i", 0.3782, 0.2571, 0.063], ["O", "2i", 0.1002, 0.6004, 0.365], ["O", "2i", 0.1896, 0.1184, 0.1289], ["O", "2i", 0.207, 0.2587, 0.899], ["O", "2i", 0.3036, 0.8238, 0.5841], ["O", "2i", 0.3478, 0.7736, 0.9469], ["O", "2i", 0.38, 0.8793, 0.3172], ["O", "2i", 0.3892, 0.3085, 0.5395], ["O", "2i", 0.4168, 0.4177, 0.166]], "relaxed_in": "r²SCAN+U (U = 2.5 eV on Fe)", "starting_structure": "a measured one from the Crystallography Open Database"}, "values": {"sites": {"Na": {"Vzz_1e21_V_per_m2": -0.51, "asymmetry": 0.28, "Vzz_axis": "towards a neighbouring O", "isotope": "23Na", "quadrupole_coupling_size_MHz": 1.28, "highest_NQR_line_MHz": 0.65}, "Fe1": {"Vzz_1e21_V_per_m2": 17.0, "asymmetry": 0.5}, "Fe2": {"Vzz_1e21_V_per_m2": 13.5, "asymmetry": 0.99}, "H": {"Vzz_1e21_V_per_m2": 2.54, "asymmetry": 0.14, "isotope": "2H", "quadrupole_coupling_size_MHz": 0.175, "highest_NQR_line_MHz": 0.138}, "P1": {"Vzz_1e21_V_per_m2": 2.7, "asymmetry": 0.33}, "P2": {"Vzz_1e21_V_per_m2": 1.37, "asymmetry": 0.52}, "O1": {"Vzz_1e21_V_per_m2": 8.98, "asymmetry": 0.21, "isotope": "17O", "quadrupole_coupling_size_MHz": 5.56, "highest_NQR_line_MHz": 1.65}, "O2": {"Vzz_1e21_V_per_m2": 8.34, "asymmetry": 0.39, "isotope": "17O", "quadrupole_coupling_size_MHz": 5.16, "highest_NQR_line_MHz": 1.51}, "O3": {"Vzz_1e21_V_per_m2": 8.38, "asymmetry": 0.65, "isotope": "17O", "quadrupole_coupling_size_MHz": 5.19, "highest_NQR_line_MHz": 1.45}, "O4": {"Vzz_1e21_V_per_m2": 11.4, "asymmetry": 0.94, "isotope": "17O", "quadrupole_coupling_size_MHz": 7.05, "highest_NQR_line_MHz": 1.88}, "O5": {"Vzz_1e21_V_per_m2": 9.3, "asymmetry": 0.18, "isotope": "17O", "quadrupole_coupling_size_MHz": 5.76, "highest_NQR_line_MHz": 1.72}, "O6": {"Vzz_1e21_V_per_m2": 8.92, "asymmetry": 0.5, "isotope": "17O", "quadrupole_coupling_size_MHz": 5.52, "highest_NQR_line_MHz": 1.58}, "O7": {"Vzz_1e21_V_per_m2": 8.42, "asymmetry": 0.58, "isotope": "17O", "quadrupole_coupling_size_MHz": 5.21, "highest_NQR_line_MHz": 1.48}, "O8": {"Vzz_1e21_V_per_m2": 9.2, "asymmetry": 0.2, "isotope": "17O", "quadrupole_coupling_size_MHz": 5.7, "highest_NQR_line_MHz": 1.7}}}, "ground_state": {"method": "r²SCAN+U", "program": "dft", "energy_above_hull_meV_per_atom": 22, "magnetic_order": "ferrimagnetic"}, "notes_on_the_results": {"notes": ["Where the asymmetry is near 1, Vzz's sign and axis say little.", "The remaining notes are on the crystal's structure and ground state.", "Its opposed Fe moments are equal, as in an antiferromagnet, and it counts as ferrimagnetic only because no symmetry relates their sites.", "The electrons with a U may settle in several states, and this is the lowest that a search found in this cell."]}, "run_times": {"this_property": ["r²SCAN+U single point with electric field gradients (28 atoms, 120 k-points, spin-polarised): 94 s on 16 vCPUs (AMD EPYC)."]}}